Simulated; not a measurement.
{"formula": "CdZn7Se8", "space_group": "F-43m", "property": "lattice thermal conductivity", "of": {"temperature_K": 300}, "method": {"name": "the phonons' Boltzmann equation with three-phonon, four-phonon and isotope scattering, and wave-like tunnelling between branches, on forces from r²SCAN", "program": "The DFT code, phono3py 4.13 and FourPhonon 1.3, with our own scripts for the force constants", "known_error": "In our test of r²SCAN near 300 K on 44 crystals that are bonded in three dimensions, it lay typically 13% above single crystals' measured values and 50% above polycrystals', and one in ten was off by a factor of 2."}, "notes": ["The conductivity is the ordered model's. Scattering by disorder is left out, so the disordered alloy's may be several times lower, above all where it mixes unlike masses.", "The conductivity is a mean over directions, for the perfect lattice as it is at 0 K, whether or not that survives to this temperature.", "The force constants were fitted to the forces in 54 randomly displaced supercells, with Born charges found by perturbation theory with r²SCAN.", "The strongest bonds set the cubic forces' share, which says little of a loosely held atom.", "The carriers' medians are weighted by the heat that each mode carries, and that of the free path needn't be the product of the other two. These medians follow whichever modes still carry the heat, so more scattering can raise them.", "Branches are counted from the lowest at each wavevector.", "The phonons' mesh has 343 wavevectors, and a listed mode's share of the heat is that of all its equivalent wavevectors together. The modes nearest Γ also stand for the longer waves that the mesh misses, so their shares, and those of the lowest frequencies, depend on the mesh. The four-phonon rates are sampled at random, so the lifetime and share of a mode that is scattered mostly that way can be far off.", "Tunnelling between branches is in the conductivity, and is left out of the shares of the heat and of the medians. Tunnelling isn't calculated again for any figure in grains, with one isotope or without four-phonon scattering.", "The grains' walls are taken to scatter every phonon.", "This cell is nearly made up of copies of a smaller one, whose branches it folds together, so tunnelling's share isn't settled. In our test, on structures that a learned potential relaxed and with its forces, practically pure MgO, Si and AlN in cells of 16 to 64 atoms got 11 to 25% less conductivity than in their own cells, and up to 22% of it counted as tunnelling, against under 1%.", "Wavevectors q are in the reciprocal axes of the conventional cell.", "The remaining notes are on the crystal's structure and ground state.", "The gap in r²SCAN is typically 20 to 30% too narrow, by our tests."], "structure": {"cell": {"a": 11.452}, "sites": [["Cd", "4a", 0, 0, 0], ["Zn", "4b", 0.5, 0.5, 0.5], ["Zn", "24g", 0.0007, 0.25, 0.25], ["Se", "16e", 0.3749, 0.3749, 0.3749], ["Se", "16e", 0.8692, 0.8692, 0.8692]], "relaxed_in": "r²SCAN", "starting_structure": "an ordered model of a disordered alloy, made by putting other elements into a structure from the Materials Project or the Crystallography Open Database and relaxing it with the learned potential PET-OMat"}, "values": {"conductivity_W_per_m_K": 9.2, "isotopically_pure_conductivity_W_per_m_K": 9.6, "conductivity_in_100_nm_grains_W_per_m_K": 4.5, "lattice_thermal_diffusivity_mm2_per_s": 5.5, "isochoric_heat_capacity_MJ_per_m3_K": 1.68, "heat_carriers": {"median_free_path_nm": 130, "median_speed_km_per_s": 2.0, "median_lifetime_ps": 66, "percent_of_heat_capacity_that_carries_half_the_heat": 0.91}, "frequency_below_which_heat_is_carried_cm-1": {"50%": 34, "90%": 97}, "percent_of_heat_by_frequency_cm-1": {"0 to 20": 11, "20 to 40": 47, "40 to 60": 13, "60 to 80": 10, "80 to 100": 10, "100 to 120": 3, "120 to 140": 2, "over 140": 4}, "percent_of_heat_by_branch": {"1": 26, "2": 20, "3": 19, "4": 3, "5": 2, "6": 1, "7 to 48": 29}, "modes_that_carry_the_most_heat": [{"branch": 3, "at": "q = (2/7, 0, 0)", "equivalent_wavevectors": 6, "frequency_cm-1": 33, "speed_km_per_s": 3.9, "lifetime_ps": 170, "percent_of_heat": 9.8}, {"branch": 3, "at": "q = (1/7, 1/7, 1/7)", "equivalent_wavevectors": 8, "frequency_cm-1": 34, "speed_km_per_s": 4.5, "lifetime_ps": 77, "percent_of_heat": 8.2}, {"branch": 1, "at": "q = (1/7, 1/7, 1/7)", "equivalent_wavevectors": 8, "frequency_cm-1": 14, "speed_km_per_s": 1.9, "lifetime_ps": 290, "percent_of_heat": 5.7}, {"branch": 2, "at": "q = (1/7, 1/7, 1/7)", "equivalent_wavevectors": 8, "frequency_cm-1": 14, "speed_km_per_s": 1.9, "lifetime_ps": 290, "percent_of_heat": 5.7}, {"branch": 1, "at": "q = (3/7, 1/7, 1/7)", "equivalent_wavevectors": 24, "frequency_cm-1": 30, "speed_km_per_s": 2.2, "lifetime_ps": 77, "percent_of_heat": 4.3}, {"branch": 2, "at": "q = (3/7, 1/7, 1/7)", "equivalent_wavevectors": 24, "frequency_cm-1": 31, "speed_km_per_s": 2.0, "lifetime_ps": 80, "percent_of_heat": 3.5}, {"branch": 2, "at": "q = (2/7, 0, 0)", "equivalent_wavevectors": 6, "frequency_cm-1": 21, "speed_km_per_s": 2.4, "lifetime_ps": 150, "percent_of_heat": 3.2}, {"branch": 1, "at": "q = (2/7, 0, 0)", "equivalent_wavevectors": 6, "frequency_cm-1": 21, "speed_km_per_s": 2.4, "lifetime_ps": 150, "percent_of_heat": 3.2}], "heat_capacity_weighted_anharmonic_linewidth_percent_of_frequency": 1.2, "cubic_forces_at_classical_thermal_displacements_percent_of_harmonic": 22, "four_phonon_percent_of_heat_carrying_phonons_scattering": 15, "tunnelling_percent_of_conductivity": null}, "ground_state": {"method": "r²SCAN", "program": "dft", "energy_above_hull_meV_per_atom": 12, "magnetic_order": "none"}, "notes_on_the_results": {"notes": ["The conductivity would be 18% higher without four-phonon scattering, and 1% lower in the relaxation-time approximation.", "Our own correction for the longest sound waves, which phono3py's mesh samples poorly, gives 15% of the conductivity.", "A separate calculation of its harmonic spectrum, by frozen waves, found no imaginary mode at its own wavevectors."]}, "run_times": {"this_property": ["Drawing of randomly displaced supercells: 2 s on 4 vCPUs (AMD EPYC).", "r²SCAN single point, 6 runs (48 atoms, 4 k-points): 21 to 26 s each on 4 vCPUs (AMD EPYC), summing to 2.4 min.", "r²SCAN single point, 52 runs: from 12 s (48 atoms, 2×2×2 k-mesh) to 79 s (80 atoms, 12 k-points) on 16 vCPUs, summing to 24 min.", "r²SCAN DFPT permittivity and Born charges with their ground state (16 atoms, 4×4×4 k-mesh, 4×4×4 k-mesh for the density and further k-points of its own for the field's response): 30 s on 16 vCPUs (AMD EPYC).", "phono3py and FourPhonon, phonon Boltzmann transport with three-phonon scattering and randomly sampled four-phonon processes, after a fit of force constants to given forces (16 atoms, 343 three-phonon q-points): 55 s on 16 vCPUs (Intel Xeon).", "Together these used 6.9 vCPU-hours."]}}